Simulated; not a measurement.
{"formula": "MgCr3O9", "space_group": "Cc", "property": "a calculation that gave no result", "of": {"calculation": "a slab", "settings": {"faces": 3, "most_electrons": 3000, "hybrid_electrons": 1200, "states": true, "thickness": 12, "hybrid": true}, "face": "(1 1 -2)", "cut": "1 of 2"}, "method": {"name": "a slab, for the crystal as relaxed in r²SCAN+U (U = 1 eV on Cr)", "program": "dft"}, "notes": ["The remaining notes are on the crystal's structure and ground state.", "r²SCAN+U can choose the wrong magnetic order, or give one to a crystal that really has none."], "caution": "Some of these results are doubtful; see the notes after them.", "structure": {"cell": {"a": 14.083, "b": 6.936, "c": 10.163, "beta": 126.91}, "sites": [["Mg", "4a", 0, 0.2337, 0], ["Cr", "4a", 0.1297, 0.4167, 0.8209], ["Cr", "4a", 0.2606, 0.0494, 0.7687], ["Cr", "4a", 0.3686, 0.3981, 0.6799], ["O", "4a", 0.0296, 0.342, 0.8394], ["O", "4a", 0.0873, 0.4638, 0.1574], ["O", "4a", 0.1438, 0.0447, 0.1061], ["O", "4a", 0.2301, 0.4429, 0.4925], ["O", "4a", 0.2238, 0.2151, 0.8529], ["O", "4a", 0.3397, 0.1154, 0.4012], ["O", "4a", 0.3443, 0.1567, 0.7219], ["O", "4a", 0.3878, 0.4639, 0.3212], ["O", "4a", 0.4733, 0.3916, 0.659]], "relaxed_in": "r²SCAN+U (U = 1 eV on Cr)", "starting_structure": "a calculated one from the Alexandria database"}, "ground_state": {"method": "r²SCAN+U", "program": "dft", "energy_above_hull_meV_per_atom": 113, "magnetic_order": "antiferromagnetic"}, "notes_on_the_results": {"notes": ["Those differ slightly, which adds to the error of any difference between the runs, and can by itself fail a check.", "The slab of (1 1 -2) gave no values. A run needed more time or memory than it was given.", "The remaining notes are on the crystal's structure and ground state.", "In our tests on oxides of tetravalent or pentavalent Cr, so narrow a gap in r²SCAN with a U was typically a quarter of HSE06's. So it may be several times too narrow, though the only one that we could set against measurement was too wide."]}, "run_times": {"this_calculation": ["The learned potential PET-OMat, first guess at the structure, which DFT may not use (26 atoms): 19 s on 4 vCPUs (Intel Xeon).", "The learned potential PET-OMat, screening and relaxations of candidate slabs, 5 runs: from 2.8 min (at most 96 atoms, 1 face) to 11 min (at most 96 atoms, 12 faces) on 16 vCPUs, summing to 26 min.", "r²SCAN+U single point, 11 runs (spin-polarised): from 28 s (26 atoms, 108 k-points) to 13 min (130 atoms, 12 k-points, cell with vacuum) on 16 vCPUs, summing to 38 min.", "r²SCAN+U relaxation in a fixed cell, 5 runs (spin-polarised): from 1.7 min (26 atoms, 108 k-points, 8 steps) to 17 min (130 atoms, 6 k-points, cell with vacuum, 10 steps) on 16 vCPUs, summing to 28 min.", "r²SCAN+U single point, 4 runs (130 atoms, spin-polarised, cell with vacuum): from 2.6 h to 3.7 h (both of those: 12 k-points) on 32 vCPUs, summing to 13 h.", "r²SCAN+U single point, out of memory (130 atoms, 35 k-points, spin-polarised, cell with vacuum): 24 s on 32 vCPUs (Intel Xeon).", "r²SCAN+U single point with band energies, 3 runs (spin-polarised): from 9 s (26 atoms, 18 k-points, bands at 1 k-point) to 15 min (130 atoms, 12 k-points, bands at 17 k-points, cell with vacuum) on 16 vCPUs, summing to 16 min.", "HSE06 single point (26 atoms, 18 k-points, spin-polarised): 64 s on 16 vCPUs (Intel Xeon).", "HSE06 single point (78 atoms, 6 k-points, spin-polarised, cell with vacuum): 5.8 h on 32 vCPUs (Intel Xeon).", "r²SCAN+U single point, with its SCF unconverged (130 atoms, 12 k-points, spin-polarised, cell with vacuum): 2.4 h on 32 vCPUs (Intel Xeon).", "Together these used 704 vCPU-hours."]}}